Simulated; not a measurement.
{"formula": "Y6Se3S2", "space_group": "R-3m", "property": "optical response and colour of a metal", "method": {"name": "r²SCAN+rVV10", "program": "dft", "known_error": "In our tests on 21 metals, its reflectance near 633 nm missed the measured one by 4 percentage points in the median, but by 19 to 28 in copper, TiN and AuAl₂, and in an earlier test by 38 in VN."}, "notes": ["The spectrum is that of independent particles, without local fields or spin–orbit coupling. The free electrons' damping isn't calculated, but taken as 0.1 eV. The transitions between bands are smeared by 0.1 eV, and their lifetimes, which would smooth peaks and dips, are left out.", "A reflectance is a flat surface's at normal incidence, and the colour is that of its mirror reflection in daylight. They and ε are means over polarisations. The film is free-standing and has that mean ε, and the sunlight is AM1.5G. The sphere is far smaller than the wavelength, and a value for a range is a mean over photon energy.", "The lowest plasmon is taken as the first energy at which ε₁ rises through zero with an ε₂ under 2, or under 5 if that zero is sharp. The strongest peak of energy loss can lie far higher. Over 8 eV ε₁ often grazes zero, so the plasmon can be many eV wide, and another zero could have counted. Its energy hasn't been tested against measurement."], "caution": "The crystal's structure or ground state is in some doubt; see the notes after the results.", "structure": {"cell": {"a": 3.945, "c": 58.487}, "sites": [["Y", "6c", 0, 0, 0.0896], ["Y", "6c", 0, 0, 0.1915], ["Y", "6c", 0, 0, 0.3617], ["Se", "3a", 0, 0, 0], ["Se", "6c", 0, 0, 0.2745], ["S", "6c", 0, 0, 0.4484]], "relaxed_in": "r²SCAN+rVV10", "starting_structure": "a calculated one from the Alexandria database"}, "values": {"unscreened_plasma_energy_of_free_electrons_eV": 2.5, "least_unscreened_plasma_energy_over_polarisations_eV": 1.76, "polarisation_of_plasmon_and_onset": "across c", "lowest_plasmon_eV": 17.09, "interband_onset_eV": null, "reflectance_percent": {"450 nm": 24, "550 nm": 53, "633 nm": 66, "650 nm": 66}, "permittivity_at_633_nm": {"ε1": -6.6, "ε2": 5.7}, "interband_ε2": {"0.5 eV": 132, "0.75 eV": 38, "1 eV": 33, "1.25 eV": 19, "1.5 eV": 13, "2 eV": 5.3, "3 eV": 3.1, "5 eV": 5.4}, "plasmonic_quality_−ε1/ε2_at_633_nm": 1.2, "colour_CIELAB": {"L*": 78, "a*": 3, "b*": 32, "C*": 32}, "sunlight_absorbed_by_an_opaque_piece_percent": 39, "daylight_through_a_10_nm_film_percent": 63, "width_of_hyperbolic_range_eV": 0.0, "absorption_of_a_small_sphere_in_water_um2_per_um3": {"400 to 700 nm": 44, "700 to 1350 nm": 6.7}, "mean_interband_ε2_from_800_to_2500_nm": 37}, "ground_state": {"method": "r²SCAN+rVV10", "program": "dft", "energy_above_hull_meV_per_atom": 14, "magnetic_order": "none"}, "notes_on_the_results": {"notes": ["The free electrons' plasma energy is 2.50 eV (2.8 across c and 1.8 along c). The plasmon is given for light polarised across c, where the crystal conducts best. That polarisation's ε₁ first rises through zero at 0.31 eV, but with an ε₂ of 145 that is too damped to count as a plasmon. The lowest zero that is sharp, or has little loss, is the plasmon at 17.09 eV.", "For light polarised across c, the ε₂ of the transitions between bands is already over 1 at 0.3 eV, the lowest energy that is looked at, so no onset is given. A clear window, in which it stays under 1 just above the plasmon, is looked for only where the plasmon lies under 5 eV.", "At 633 nm, depending on the polarisation, it reflects 63% across c and 71% along c, a contrast of 8 points.", "Between 0.5 and 5 eV, a small sphere of it in water absorbs with its most prominent peak at 2.28 eV, where its cross-section for each volume is 64 μm² per μm³ and ε is −2.7 + 3.6i for the polarisation that absorbs most. The sphere's plasmon needs ε₁ near −3.5 and a small ε₂.", "From 7.57 eV to 7.85 eV, ε₁ is negative for one polarisation and positive for another, and that is the widest of several such stretches. But to count as hyperbolic it has to be larger in size than ε₂ in both, and no such range is 0.05 eV wide. Within that stretch it comes nearest at 7.79 eV, where ε is 0.34 + 6.3i across c and −0.30 + 6.3i along c.", "The remaining notes are on the crystal's structure and ground state.", "Another structure of this formula, one built by analogy with a form of Y₆C₃S₂, in space group C2/m, lies 7 meV per atom below the crystal."]}, "run_times": {"this_property": ["r²SCAN+rVV10 single point with independent-particle optics (11 atoms, 242 k-points, 104 empty bands): 50 min on 4 vCPUs (AMD EPYC)."]}}